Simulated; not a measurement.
{"formula": "C2H5AgN2O5", "space_group": "P2_1", "property": "relaxed structure and formation energy", "method": {"name": "r²SCAN+rVV10", "program": "dft", "known_error": "On molecular and organic crystals with hydrogen in our tests, none with a Hubbard U, it put 14 formation energies 0.1 eV per atom below their measured enthalpies, and made volumes 5% too small, on average. Its competing phases and elements may have used any of our builds. Put on one zero, their energies agreed within 0.13 meV per atom in nine of ten, but about one magnetic run in fifty ended in another state."}, "notes": ["A learned potential took the relaxation's first steps, and DFT finished it. No distortion of lower symmetry was looked for, except any that an order of spins or orbitals brings, so the crystal may be unstable against one.", "The hull is built from a list of measured and predicted phases of these elements, in the same method. Most of those were relaxed by a learned potential and then loosely by DFT, which in a few left the potential's cell as it was.", "In our tests the cohesive energies of 22 transition metals missed by 0.4 eV per atom on average, and a compound carries its elements' errors in proportion.", "The formation energy leaves out zero-point energy, which matters with so much hydrogen, and in our tests those of compounds rich in N–H bonds lay 0.06 to 0.19 eV per atom below their measured enthalpies.", "An organic compound can lie far above the hull and still keep, since its bonds change only over high barriers.", "The groups are judged by their atoms' distances, and leave out bonds to metals.", "A label such as Ag1 counts that element's sites, in the structure's order.", "The formation energy is relative to fcc Ag, graphite, O₂ molecules, N₂ molecules and H₂ molecules.", "Another structure of this formula may hold other molecules, as an isomer does, and then isn't a form of the same compound.", "r²SCAN+rVV10 puts Cu's and Ag's filled d levels too high, so such a compound's gap is typically 0.8 to 1.5 eV too narrow, and can close."], "structure": {"cell": {"a": 5.505, "b": 19.088, "c": 5.25, "beta": 99.97}, "sites": [["Ag", "2a", 0.1494, 0, 0.0994], ["Ag", "2a", 0.1959, 0.5343, 0.607], ["C", "2a", 0.3162, 0.09, 0.6126], ["C", "2a", 0.363, 0.4442, 0.1197], ["C", "2a", 0.4453, 0.9025, 0.7026], ["C", "2a", 0.4908, 0.6311, 0.2088], ["O", "2a", 0.0026, 0.8799, 0.3298], ["O", "2a", 0.0485, 0.6568, 0.8283], ["O", "2a", 0.109, 0.0815, 0.6768], ["O", "2a", 0.1557, 0.4529, 0.1838], ["O", "2a", 0.1627, 0.2285, 0.4452], ["O", "2a", 0.1768, 0.8066, 0.1023], ["O", "2a", 0.2235, 0.3114, 0.9428], ["O", "2a", 0.2384, 0.7296, 0.6143], ["O", "2a", 0.3852, 0.0642, 0.4148], ["O", "2a", 0.4327, 0.4706, 0.9233], ["N", "2a", -0.0138, 0.832, 0.1627], ["N", "2a", 0.0406, 0.7056, 0.6655], ["N", "2a", 0.4019, 0.1747, 0.9755], ["N", "2a", 0.4448, 0.3564, 0.473], ["H", "2a", 0.2649, 0.1496, 0.0525], ["H", "2a", 0.3094, 0.3809, 0.5549], ["H", "2a", 0.3187, 0.2191, 0.8891], ["H", "2a", 0.3209, 0.9392, 0.5852], ["H", "2a", 0.3579, 0.3144, 0.3743], ["H", "2a", 0.336, 0.8708, 0.8129], ["H", "2a", 0.3616, 0.5942, 0.0993], ["H", "2a", 0.3866, 0.6645, 0.3193], ["H", "2a", 0.4208, 0.8377, 0.3795], ["H", "2a", 0.4632, 0.6913, 0.8728]], "relaxed_in": "r²SCAN+rVV10", "before_relaxation": {"source": "a measured one from the Crystallography Open Database", "space_group": "P2_1", "cell": {"a": 5.441, "b": 19.493, "c": 5.451, "beta": 100.12}, "sites": [["Ag", "2a", 0.1563, 0, 0.0963], ["Ag", "2a", 0.196, 0.5342, 0.6053], ["C", "2a", 0.3132, 0.0895, 0.6033], ["C", "2a", 0.3509, 0.4453, 0.1096], ["C", "2a", 0.4601, 0.9005, 0.7196], ["C", "2a", 0.4977, 0.6322, 0.2298], ["O", "2a", 0.0163, 0.8804, 0.3376], ["O", "2a", 0.0535, 0.6551, 0.839], ["O", "2a", 0.1081, 0.0801, 0.6684], ["O", "2a", 0.1494, 0.4519, 0.1744], ["O", "2a", 0.1523, 0.228, 0.4233], ["O", "2a", 0.1912, 0.8067, 0.1294], ["O", "2a", 0.2049, 0.3112, 0.9183], ["O", "2a", 0.2428, 0.7299, 0.6381], ["O", "2a", 0.3852, 0.0629, 0.417], ["O", "2a", 0.4219, 0.4728, 0.9213], ["N", "2a", 0.0023, 0.8321, 0.1826], ["N", "2a", 0.0463, 0.7051, 0.6853], ["N", "2a", 0.3928, 0.1755, 0.9523], ["N", "2a", 0.4293, 0.3561, 0.4492], ["H", "2a", 0.262, 0.1499, 0.026], ["H", "2a", 0.3, 0.3801, 0.5309], ["H", "2a", 0.304, 0.2188, 0.8671], ["H", "2a", 0.3295, 0.9361, 0.609], ["H", "2a", 0.3394, 0.3146, 0.355], ["H", "2a", 0.3565, 0.8695, 0.8342], ["H", "2a", 0.363, 0.5991, 0.123], ["H", "2a", 0.4012, 0.6665, 0.3415], ["H", "2a", 0.4367, 0.8356, 0.4074], ["H", "2a", 0.4749, 0.6912, 0.9025]]}}, "values": {"formation_energy_eV_per_atom": -0.547, "energy_above_hull_meV_per_atom": 376, "cohesive_energy_eV_per_atom": 4.15, "band_gap_eV": 2.86, "gap_is_direct": false, "least_direct_gap_eV": 3.2, "density_g_per_cm3": 2.99, "volume_Å3_per_atom": 9.06, "magnetic_order": "none", "covalent_groups_of_non_metals_per_formula_unit": {"C2H5NO2": 1, "NO3": 1}, "dimensions_of_bonding": 1, "is_polar": true, "nearest_neighbours_Å": {"N–H": 1.03, "C–H": 1.09, "C–O": 1.25, "O–N": 1.25, "Ag–O": 2.23}, "neighbours": {"Ag1 and Ag2": "5 O (3 at 2.23 to 2.40 and 2 at 2.69 to 2.79 Å) and 1 Ag at 2.73 Å [2 more O at 3.18 to 3.24 Å]", "C1 and C2": "2 O at 1.25 to 1.27 Å (126° apart) and 1 C at 1.51 Å", "C3 and C4": "2 H at 1.09 Å (108° apart), 1 N at 1.47 to 1.48 Å and 1 C at 1.51 Å (N–C–C 112°)", "O1 and O2": "1 N at 1.26 Å and 1 Ag at 2.78 to 2.79 Å (N–O–Ag 107 to 108°)", "O3 and O4": "1 C at 1.25 to 1.26 Å and 2 Ag (1 at 2.23 and 1 at 2.69 Å)", "O5, O6, O7 and O8": "1 N at 1.25 Å", "O9 and O10": "1 C at 1.27 Å and 2 Ag at 2.28 to 2.40 Å", "N1 and N2": "3 O at 1.25 to 1.26 Å", "N3 and N4": "3 H at 1.03 to 1.04 Å and 1 C at 1.47 to 1.48 Å", "H1, H2, H3, H9 and H10": "1 N at 1.03 to 1.04 Å, facing 1 O at 1.82 to 1.94 Å (N–H···O 145 to 178°)", "H4, H6, H7 and H8": "1 C at 1.09 Å", "H5": "1 N at 1.03 Å, facing 1 O at 2.03 Å (N–H···O 139°)"}, "shortest_distances_of_other_pairs_Å": {"Ag–C": 3.05}, "lowest_mixture_of_other_formulas": [{"formula": "NH4HCO3", "space_group": "Pccn", "share_of_atoms": 0.667, "formation_energy_eV_per_atom": -0.965, "structure_is_from": "the Materials Project"}, {"formula": "CO2", "space_group": "Pa-3", "share_of_atoms": 0.2, "formation_energy_eV_per_atom": -1.384, "structure_is_from": "the Materials Project"}, {"formula": "N2", "space_group": "P4_2/mnm", "share_of_atoms": 0.067, "formation_energy_eV_per_atom": -0.047, "structure_is_from": "the Materials Project"}, {"formula": "Ag", "share_of_atoms": 0.067}], "energy_above_that_mixture_meV_per_atom": 376}, "measured": ["Measured at 150 K: a = 5.441 Å, b = 19.493 Å, c = 5.451 Å and β = 100.12° (Choudhury et al., Acta Crystallographica B, 2013; COD 2105683). The relaxed volume is 4.5% smaller. In the measured cell, the relaxed fractional coordinates put every atom within 0.17 Å of its measured place."], "notes_on_the_results": {"notes": ["Through its 5 O, each Ag shares edges with 2 Ag, and a corner with 1 N. Through their 3 O, N1 and N2 each share a corner with 1 Ag. That count leaves out C.", "The strongest bonds, judged by their lengths, form chains and separate NO₃ groups, and the shortest contact between those is O–H at 1.82 Å. Between atoms other than H it is Ag–O at 2.69 Å.", "Another structure of this formula, a measured one (COD 2105684) in space group P2_1/c, is level with the crystal, and has nearly the same volume.", "No moments survive from a start with parallel spins.", "The band gap is indirect, from the zone-boundary point k = (0.5, 0, −0.5) to Γ. The least direct gap lies at a point near k = (0.48, 0, −0.44). Here k is in the reciprocal axes of the conventional cell."]}, "run_times": {"relaxation_and_ground_state": ["The learned potential PET-MAD, first guess at the structure, which DFT may not use (60 atoms): 29 s on 4 vCPUs (AMD EPYC).", "r²SCAN+rVV10 single point (60 atoms, 16 k-points, spin-polarised): 22 s on 16 vCPUs (AMD EPYC).", "r²SCAN+rVV10 relaxation, 2 runs (60 atoms): 46 s (16 k-points, 12 steps) and 56 s (70 k-points, 2 steps) on 16 vCPUs (AMD EPYC).", "r²SCAN+rVV10 single point with band energies, 3 runs (60 atoms, 20 k-points): from 26 s (bands at 27 k-points) to 39 s (bands at 57 k-points) on 16 vCPUs (AMD EPYC), summing to 92 s.", "Together these used 60 vCPU-minutes."]}}